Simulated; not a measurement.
{"formula": "TmTe", "space_group": "Fm-3m", "property": "the optical frequencies, with the atoms that move in each", "method": {"name": "lattice dynamics at Γ, starting from the crystal as relaxed in B3LYP", "program": "Our DFT code for the ground state", "in_general": "The harmonic frequencies at the zone centre of the primitive cell are calculated in the ground state's own method and magnetic order, for a metal or an insulator. They leave out the longitudinal shift, anharmonicity and the rest of the zone, so they can't show that a crystal is stable. Against 15 or more crystals' measurements, r²SCAN's and HSE06's highest frequency was typically 2 or 3% off, more if soft. Our DFT code gives the force constants, or VASP the forces on displaced atoms, from which our own scripts take them. The scripts impose the crystal's symmetry and the acoustic sum rule, and find the modes.", "caveats": ["Its ground states have the 4f electrons of Tm in the valence, without multiplets, so a moment is a spin moment alone. The real Tm²⁺ ion also has a larger orbital moment."]}, "values": {"lowest_optical_vibration_at_Γ_in_cm⁻¹": null, "highest_vibration_at_Γ_without_the_longitudinal_shift_in_cm⁻¹": null}, "structure": {"cell": {"a": 6.515}, "sites": [["Tm", "4a", 0, 0, 0], ["Te", "4b", 0.5, 0.5, 0.5]], "relaxed_in": "B3LYP", "starting_structure": "a measured one from the Crystallography Open Database"}, "notes_on_the_results": {"notes": ["Optical vibrations: no result. Its electrons found their state only from a start with a U, so the response's own runs could settle in another."]}}